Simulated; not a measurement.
{"formula": "Fe4Al13", "space_group": "C2/m", "property": "vacancy", "of": {"defect": "Fe vacancy", "charge": 0}, "method": {"name": "r²SCAN supercell, relaxed in a fixed cell", "program": "dft", "known_error": "In 25 pure metals the vacancy's energy was 0.3 eV from the measured one on average and up to 1.1 eV off; no alloy or metallic compound was checked, and of magnetic compounds only two oxides, whose O vacancies were 0.3 and 0.9 eV too high."}, "notes": ["Those differ slightly, which adds to the error of any difference between the runs, and can by itself fail a check.", "An element's sites are numbered in the order in which the structure lists them.", "The remaining notes are on the crystal's structure and ground state.", "r²SCAN can give a metal moments that are too large, or that the real one lacks, and can choose the wrong order."], "caution": "The crystal's structure or ground state is in some doubt; see the notes after the results.", "structure": {"cell": {"a": 15.318, "b": 8, "c": 12.318, "beta": 107.78}, "sites": [["Fe", "4i", 0.0967, 0, 0.5144], ["Fe", "4i", 0.098, 0, 0.8764], ["Fe", "4i", 0.4091, 0, 0.512], ["Fe", "4i", 0.4153, 0, 0.118], ["Fe", "8j", 0.1805, 0.2942, 0.2233], ["Al", "2a", 0, 0, 0], ["Al", "4h", 0, 0.251, 0.5], ["Al", "4i", 0.0207, 0, 0.671], ["Al", "4i", 0.1743, 0, 0.2186], ["Al", "4i", 0.1945, 0, 0.7287], ["Al", "4i", 0.2599, 0, 0.5441], ["Al", "4i", 0.2629, 0, 0.9637], ["Al", "4i", 0.415, 0, 0.7135], ["Al", "4i", 0.4259, 0, 0.9202], ["Al", "4i", 0.4338, 0, 0.3265], ["Al", "8j", 0.0072, 0.2342, 0.1688], ["Al", "8j", 0.1318, 0.2134, 0.3907], ["Al", "8j", 0.1376, 0.2185, 0.0225], ["Al", "8j", 0.1779, 0.2794, 0.8352], ["Al", "8j", 0.1854, 0.2828, 0.6113]], "relaxed_in": "r²SCAN", "starting_structure": "a calculated one from the Materials Project"}, "values": {"formation_energy_with_its_atom_put_in_its_element_eV": null, "element_as": null, "change_of_net_moment_muB": null}, "ground_state": {"method": "r²SCAN", "program": "dft", "energy_above_hull_meV_per_atom": 0, "magnetic_order": "antiferromagnetic", "kind_of_order_is_decided_in_this_method": false}, "notes_on_the_results": {"notes": ["Its energy isn't settled. It changes the moments of atoms over 5.0 Å away by up to 0.8 μB, so the supercell has left the crystal's magnetic state. In a supercell of 204 atoms that repeats every 8.6 Å, the calculation gave 1.38 eV for the vacancy on Fe1, against ferromagnetic bcc Fe (space group Im-3m). The cell's net moment changed by 4.09 μB. A lone vacancy's energy in this crystal may be very different, so nothing here counts as a value. A learned potential (PET-OMat) gave DFT its first guess.", "The remaining notes are on the crystal's structure and ground state.", "The magnetic order is undecided, since the lowest states are too close to rank with confidence."]}, "run_times": {"this_property": ["Choice of a supercell: 2 s on 16 vCPUs (AMD EPYC).", "The learned potential PET-OMat, relaxations of a supercell with a vacancy (203 atoms, 5 defect positions): 5.9 min on 16 vCPUs (AMD EPYC).", "r²SCAN relaxation in a fixed cell, with its SCF unconverged, 3 runs (203 atoms, 6 k-points, spin-polarised): from 84 min to 7.2 h (3 steps) on 16 vCPUs (AMD EPYC), summing to 11 h.", "r²SCAN relaxation in a fixed cell (203 atoms, 6 k-points, spin-polarised, 5 steps): 4.1 h on 32 vCPUs (AMD EPYC).", "r²SCAN relaxation in a fixed cell, out of memory (203 atoms, 6 k-points, spin-polarised): 9 s on 32 vCPUs (AMD EPYC).", "r²SCAN relaxation in a fixed cell, 4 runs (6 k-points, spin-polarised): from 8.6 min (204 atoms, 5 steps) to 22 min (203 atoms, 5 steps) on 16 vCPUs (AMD EPYC), summing to 57 min.", "r²SCAN single point, 6 runs (spin-polarised): from 69 s (102 atoms, 12 k-points) to 10 min (203 atoms, 6 k-points) on 16 vCPUs (AMD EPYC), summing to 42 min.", "r²SCAN single point (203 atoms, 48 k-points, spin-polarised): 43 min on 32 vCPUs (Intel Xeon).", "Together these used 354 vCPU-hours.", "Its runs, timed or not, include those on the perfect crystal, but not any shared ones behind its element's energy."]}}